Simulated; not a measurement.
{"formula": "Bi2O2Se", "space_group": "I4/mmm", "property": "the electronic and static permittivities, Born charges and optical vibrations at Γ", "method": {"name": "the dielectric response, starting from the crystal as relaxed in r²SCAN+rVV10", "program": "our DFT code", "run_in": "r²SCAN+rVV10", "as_run": ["Our DFT code calculated the response to a field by perturbation theory in r²SCAN, and the vibrations at Γ from displacements in r²SCAN+rVV10, for the relaxed crystal."], "by_quantity": ["birefringence: r²SCAN, of the electrons alone, at long wavelengths; in size", "electronic permittivity: r²SCAN", "refractive index: r²SCAN, of the electrons alone, at long wavelengths"], "in_general": "Perturbation theory gives the electronic permittivity and, except in most magnets, the Born charges. Where it can't take the ground state's functional, another stands in. Harmonic vibrations give the ions' part. Against measurements, r²SCAN's electronic permittivity was typically 5% off (HSE06's 2%), at worst 31% high or 66% low, and the top frequency 3%. Across 120 crystals, r²SCAN's static permittivity was typically 4% off below 20, and 21% above. Our DFT code gives the electrons' response and force constants. A repeat uses VASP. Our own scripts take slopes where runs give only forces or Berry phases, impose symmetry and sum rules, find the modes, and apply Gonze and Lee's formulas."}, "notes": ["Our DFT code calculated the response to a field by perturbation theory in r²SCAN, and the vibrations at Γ from displacements in r²SCAN+rVV10, for the relaxed crystal."], "structure": {"cell": {"a": 3.878, "c": 12.192}, "sites": [["Bi", "4e", 0, 0, 0.3532], ["O", "4d", 0, 0.5, 0.25], ["Se", "2a", 0, 0, 0]], "relaxed_in": "r²SCAN+rVV10", "starting_structure": "a calculated one from the Materials Project"}, "values": {"electronic_permittivity": "10.95 (in r²SCAN)", "static_permittivity": 237.3, "refractive_index": "3.309 (in r²SCAN)", "birefringence": "0.419 (in r²SCAN)", "lowest_optical_vibration_at_Γ_in_cm⁻¹": 40, "highest_vibration_at_Γ_without_the_longitudinal_shift_in_cm⁻¹": 441, "highest_vibration_at_Γ_with_the_longitudinal_shift_in_cm⁻¹": 519}, "notes_on_the_results": {"notes": ["Electronic permittivity ε∞, with the ions held: 11.85 in the plane of a and b and 9.15 along c, with a mean of 10.95. Well below the gap and above the vibrations, the mean gives a refractive index of 3.309, and the birefringence is 0.419, with the lower index for a field along c.", "Born charges in e, as means over directions: Bi +5.91, O −3.96, Se −3.89 (principal values −4.28, −4.28 and −3.10).", "Static permittivity, with the ions free and the cell held: 298 in the plane of a and b and 116 along c, with a mean of 237. Of the 226 that the ions add to the mean, 182 comes from the vibration at 40 cm⁻¹ (kinetic energy 79% Se and 18% Bi) and 33.7 from that at 55 cm⁻¹ (79% Se and 18% Bi). The polar vibrations' mean frequency, weighted by what each adds and taken over inverse squares, is 43 cm⁻¹.", "Optical vibrations at Γ, without the longitudinal shift, in cm⁻¹: 40* (×2), 55*, 66 (×2), 168, 266* (×2), 370, 391*, 441 (×2). Those marked * are infrared-active. The lowest one's kinetic energy is 79% Se and 18% Bi, and the highest one's 100% O. With the field that a long polar wave brings, the highest frequency in any direction is 519 cm⁻¹, and that vibration's kinetic energy is 93% O."]}, "run_times": {"this_calculation": ["Our DFT code, r²SCAN+rVV10 finite-difference Γ-point phonons with their ground state (5 atoms, 147 k-points): 64 s on 16 vCPUs (AMD EPYC).", "Our DFT code, r²SCAN DFPT permittivity and Born charges with their ground state (5 atoms, 147 k-points, 1,728-point k-mesh for the field's response in a reduced basis, 4,608-point k-mesh for the sum of the electric susceptibility): 3.4 min on 16 vCPUs (AMD EPYC).", "Together these used 71 vCPU-minutes."]}}